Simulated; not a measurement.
{"formula": "NaCaNbO4", "space_group": "Cmcm", "property": "refractive index and optical absorption", "method": {"name": "r²SCAN by independent particles, moved to HSE06's gap, without excitons, local fields, phonons or spin–orbit coupling", "program": "dft", "known_error": "In our tests on 54 crystals with direct gaps over 1.2 eV, it missed the refractive index measured below the gap by 3% on average, while Abbe numbers were about a quarter too high, and absorption near the edge was often only half the measured."}, "notes": ["The onsets share the error of HSE06's gap. In our tests on 35 oxides of early transition metals to which it gave over 4 eV, HSE06's gap was always wider than the measured one, mostly an edge of absorption, by 1.0 eV on average.", "The remaining notes are on the crystal's structure and ground state.", "In a wide-gap oxide of Ti, V, Nb, Ta, Mo or W, the gap in r²SCAN is typically 0 to 15% below the measured edge of absorption, by our tests."], "structure": {"cell": {"a": 6.149, "b": 9.592, "c": 7.144}, "sites": [["Na", "4c", 0, 0.3229, 0.25], ["Ca", "4a", 0, 0, 0], ["Nb", "4c", 0, 0.6484, 0.25], ["O", "8f", 0, 0.2396, 0.5434], ["O", "8g", 0.2436, 0.53, 0.25]], "relaxed_in": "r²SCAN", "starting_structure": "a calculated one from the Open Quantum Materials Database"}, "values": {"refractive_index_at_long_wavelengths": 1.8, "electronic_permittivity": 3.24, "refractive_index_at_589_nm": 1.83, "refractive_index_at_589_nm_by_polarisation": {"along a": 1.8, "along b": 1.86, "along c": 1.83}, "birefringence_at_long_wavelengths": 0.055, "birefringence_at_589_nm": 0.058, "abbe_number": 39, "onset_of_direct_absorption_at_1_per_μm_eV": 6.04, "onset_above_band_gap_eV": 0.34, "onset_of_direct_absorption_at_10_per_μm_eV": 6.74, "direct_absorption_at_589_nm_per_μm": 0, "efficiency_of_an_ideal_solar_cell_0.5_μm_thick_by_direct_absorption_percent": 0.0}, "ground_state": {"method": "r²SCAN", "program": "dft", "energy_above_hull_meV_per_atom": 40, "magnetic_order": "none"}, "notes_on_the_results": {"notes": ["Every transition is moved up by 0.97 eV, which makes the least direct gap 5.83 eV, as in HSE06. The band gap in HSE06 is 5.70 eV, and without phonons nothing is absorbed between the two.", "The transition across r²SCAN's least direct gap, at Γ, is weak: its Kane energy 2|p|²/m is 0.61 eV, as a mean over polarisations (1.8 along a, 0.00 along b and 0.00 along c). The first transition at that point whose mean Kane energy is 1 eV or more lies 1.26 eV higher.", "Some polarisation reaches 1 per μm at 5.86 eV, and at 6.55 eV all of them do, a spread of 0.69 eV. By axis, it is first reached at 5.86 eV along a, 6.55 eV along b and 6.50 eV along c.", "Up to 13 eV, the mean ε₂, smoothed by 0.1 eV, has peaks of 6.8 at 7.2 eV and 5.9 at 9.6 eV."]}, "run_times": {"this_property": ["HSE06 single point with band energies (14 atoms, 36 k-points, bands at 2 k-points): 15 s on 16 vCPUs (Intel Xeon).", "r²SCAN single point with independent-particle optics (14 atoms, 96 k-points, 48-point k-mesh for the optics, 121 bands, k·p interpolation between the k-points): 87 s on 4 vCPUs (Intel Xeon).", "r²SCAN single point with independent-particle optics (14 atoms, 96 k-points, 1 k-point for the optics, 48 empty bands): 15 s on 4 vCPUs (Intel Xeon).", "Together these used 11 vCPU-minutes."]}}